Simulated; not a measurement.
{"formula": "SrZrP2", "space_group": "R-3m", "property": "orbital make-up of the electronic states", "method": {"name": "r²SCAN, with Löwdin's projections of the states", "program": "our DFT code", "known_error": "In our tests on 61 crystals, our DFT code and VASP agreed within 0.05 eV on a centre and 1 point on a share nine times in ten, but another choice of orbitals often changes a share by 10 to 60% of itself, and typically moves a centre by 0.1 eV, or by 0.3 for an early metal's d and 0.7 for a metal's p."}, "notes": ["Our DFT code projects the states on free atoms' orbitals, made orthogonal by Löwdin's method, and our own script averages over energy, so counts and shares are approximate.", "A shell's centre is the mean energy of the middle 80% of its filled states, over all its element's atoms, and its marks are the means around their 10% and 90% points. Its count includes its share of the bonds, so a formally empty shell has one too.", "Energies are from the Fermi level, and states are counted down to −17 eV. A shell may have gaps between its marks, so its centre is a mean and needn't be a level. Weight in a distant band can pull a mark far out, and the centre too.", "Densities of states are of both spins, and are converged to about 5%, except beside narrow peaks and in dips. Those at the Fermi level are averaged over about 0.1 eV, so beside a steep edge they take in its tail.", "The rest of the states lies in shells that aren't named, such as most elements' outer s, or in no orbital, as between the atoms. Most metals' empty p shells aren't projected on, so their neighbours' counts and shares take in part of that weight.", "The empty d shell of Sr is projected on for the shares, and not for the counts.", "The d shell of Sr is wide enough to take in part of the neighbours' states, so its weight at the Fermi level can be too high."], "values": {"filled_shells": {"Zr 4d": {"electrons_per_atom": 2.7, "centre_eV": null, "lower_mark_eV": null, "upper_mark_eV": -1.4}, "P 3p": {"electrons_per_atom": 4.3, "centre_eV": -2.29, "lower_mark_eV": -3.7, "upper_mark_eV": -0.9}}, "states_at_the_fermi_level_per_eV_per_atom": 0.099, "mean_states_per_eV_per_atom_in_ranges_from_the_fermi_level": {"−1.5 to 0 eV": 0.45, "−0.3 to 0 eV": 0.1, "0 to 0.3 eV": 0.1, "0 to 1.5 eV": 0.32}, "shares_at_the_fermi_level_percent": {"P 3p": 44, "Zr 4d": 33, "Sr 4d": 19, "the rest": 4}, "states_at_the_fermi_level_per_eV_per_atom_of_its_element": {"Sr 4d": 0.075, "Zr 4d": 0.13, "P 3p": 0.088}}, "structure": {"cell": {"a": 3.936, "c": 20.681}, "sites": [["Sr", "3a", 0, 0, 0], ["Zr", "3b", 0, 0, 0.5], ["P", "6c", 0, 0, 0.2369]], "relaxed_in": "r²SCAN", "starting_structure": "a calculated one, made by putting other elements into a structure from the Materials Project or the Crystallography Open Database and relaxing it with the learned potential PET-OMat"}, "ground_state": {"method": "r²SCAN", "program": "our DFT code", "energy_above_hull_meV_per_atom": 0, "magnetic_order": "none"}, "notes_on_the_results": {"notes": ["Part of Zr 4d lies far down, among the s bands, which pull its lower mark down to −7.8 eV, and can pull its centre too, which comes out at −2.91 eV, so neither is given as a value.", "Within 1.5 eV of the Fermi level the density of states, per eV and atom and averaged over about 0.1 eV, is highest (0.80) at −1.25 eV. Within 1.5 eV of the Fermi level it is lowest (0.096) at −0.05 eV."]}, "run_times": {"this_property": ["Our DFT code, r²SCAN single point with density of states, 2 runs (4 atoms, 11×11×11 k-mesh, 20×20×20 k-mesh for the density of states): 12 to 15 s each on 16 vCPUs (AMD EPYC).", "Of these, the runs added for the analysis of the shells (methods run: r²SCAN) used 4.0 vCPU-minutes.", "Of these, the runs added for the analysis of the Fermi level (methods run: r²SCAN) used 3.2 vCPU-minutes.", "A calculation may also rest on runs that weren't added for it."]}}